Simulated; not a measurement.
{"formula": "Ru2MnGa", "space_group": "Fm-3m", "property": "optical response and colour of a metal", "method": {"name": "r²SCAN", "program": "dft", "known_error": "In our tests on 21 metals, its reflectance near 633 nm missed the measured one by 4 percentage points in the median, but by 19 to 28 in copper, TiN and AuAl₂, and in an earlier test by 38 in VN."}, "notes": ["The spectrum is that of independent particles, without local fields or spin–orbit coupling. The free electrons' damping isn't calculated, but taken as 0.1 eV. The transitions between bands are smeared by 0.1 eV, and their lifetimes, which would smooth peaks and dips, are left out.", "A reflectance is a flat surface's at normal incidence, and the colour is that of its mirror reflection in daylight. They and ε are means over polarisations. The film is free-standing and has that mean ε, and the sunlight is AM1.5G. The sphere is far smaller than the wavelength, and a value for a range is a mean over photon energy.", "These are the figures of the magnetic order that is given, and can change much with that order. The plasma energy and colour can be far off if the moments are false. Its magnetic order, with its orbitals, has less symmetry than the structure, and so adds to any difference between polarisations. Domains, or warmth, would average that part out.", "The lowest plasmon is taken as the first energy at which ε₁ rises through zero with an ε₂ under 2, or under 5 if that zero is sharp. The strongest peak of energy loss can lie far higher.", "The remaining notes are on the crystal's structure and ground state.", "r²SCAN can give a metal moments that are too large, or that the real one lacks, and can choose the wrong order."], "structure": {"cell": {"a": 5.96}, "sites": [["Ru", "8c", 0.25, 0.25, 0.25], ["Mn", "4a", 0, 0, 0], ["Ga", "4b", 0.5, 0.5, 0.5]], "relaxed_in": "r²SCAN", "starting_structure": "a calculated one from the Materials Cloud three-dimensional crystals database, as copied in the data set Massive Atomic Diversity"}, "values": {"unscreened_plasma_energy_of_free_electrons_eV": 2.97, "polarisation_of_plasmon_and_onset": "in the direction in which the crystal conducts best", "lowest_plasmon_eV": 7.6, "interband_onset_eV": null, "reflectance_percent": {"450 nm": 59, "550 nm": 57, "633 nm": 58, "650 nm": 59}, "permittivity_at_633_nm": {"ε1": 4.2, "ε2": 30}, "interband_ε2": {"0.5 eV": 33, "0.75 eV": 52, "1 eV": 52, "1.25 eV": 45, "1.5 eV": 38, "2 eV": 29, "3 eV": 23, "5 eV": 8.1}, "colour_CIELAB": {"L*": 80, "a*": 0, "b*": -1, "C*": 1}, "sunlight_absorbed_by_an_opaque_piece_percent": 40, "daylight_through_a_10_nm_film_percent": 14, "width_of_hyperbolic_range_eV": null, "absorption_of_a_small_sphere_in_water_um2_per_um3": {"400 to 700 nm": 9.3, "700 to 1350 nm": 3.2}, "mean_interband_ε2_from_800_to_2500_nm": 46}, "ground_state": {"method": "r²SCAN", "program": "dft", "energy_above_hull_meV_per_atom": 0, "magnetic_order": "antiferromagnetic"}, "notes_on_the_results": {"notes": ["The free electrons' plasma energy is 2.97 eV (3.1 at 45° from b, 3.1 at 35° from a and 2.6 at 55° from a). The plasmon is given for light polarised in the direction in which the crystal conducts best. That polarisation's ε₁ first rises through zero at 0.36 eV, but with an ε₂ of 55 that is too damped to count as a plasmon. The lowest zero that is sharp, or has little loss, is the plasmon at 7.60 eV.", "Up to 8 eV, the mean ε₂ of the transitions between bands has local peaks of 55 at 0.9 eV and 7.1 at 6.3 eV. For light polarised in the direction in which the crystal conducts best, the ε₂ of the transitions between bands is already over 1 at 0.3 eV, the lowest energy that is looked at, so no onset is given. A clear window, in which it stays under 1 just above the plasmon, is looked for only where the plasmon lies under 5 eV.", "At 633 nm, depending on the polarisation, the reflectance runs from 57 to 61%, a contrast of 4 points.", "The absorption of a small sphere of it in water has no strong, clear peak between 0.5 and 5 eV, but rises to 64 μm² per μm³ by 5 eV. The sphere's plasmon needs ε₁ near −3.5 and a small ε₂.", "From 2.61 eV to 2.70 eV, ε₁ is negative for one polarisation and positive for another. But to count as hyperbolic it has to be larger in size than ε₂ in both, and no such range is 0.05 eV wide. Within that stretch it comes nearest at 2.69 eV, where ε is −0.42 + 25i at 35° from c and 0.66 + 30i at 55° from a.", "The order of its spins splits polarisations that the structure makes alike, so its contrast between polarisations and any hyperbolic range may owe something to that order, and aren't given as values."]}, "run_times": {"this_property": ["r²SCAN single point with independent-particle optics (8 atoms, 864 k-points, 64 empty bands, spin-polarised): 15 min on 4 vCPUs (AMD EPYC)."]}}